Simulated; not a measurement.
{"formula": "K3U2ZrO9", "space_group": "P3m1", "property": "magnetic ground state among collinear orders", "method": {"name": "r²SCAN+U (U = 1 eV on uranium)", "program": "dft", "known_error": "On oxides and halides of Ce and uranium we have tested it on only two measured magnets, which are too few to give its error."}, "notes": ["The moments are spins alone, and a site's is that within a sphere whose radius is about 0.4 of its atom's shortest bond.", "A label such as U1 counts that element's sites, in the structure's order.", "The values with spin–orbit coupling rest on a further run, with no atom moved and the spins started along c. All the others leave it out. A small change in an actinide's spin doesn't show that the coupling matters little.", "The moments on uranium are the spins alone, without the orbital moment, which opposes the spin and is usually as large or larger. The real moments on uranium, and their order, may be quite different, or they may vanish.", "In our tests on UO₂, CeO₂ and CeF₃, the gap in r²SCAN+U was about 1 to 3 eV too narrow (against the measured gaps in Chen and Kaltsoyannis, J. Phys. Chem. C 126, 11426, 2022; Lukens et al., Chemical Science, 2023; and Itoh et al., Journal of Luminescence, 2009).", "With spin–orbit coupling a gap in r²SCAN+U is usually too narrow, so it needn't be nearer the real one than the gap without.", "With a U, an order of the f orbitals can distort a crystal far more than it really does."], "caution": "Some of these results are doubtful; see the notes after them.", "structure": {"cell": {"a": 5.982, "c": 7.337}, "sites": [["K", "1a", 0, 0, 0], ["K", "1b", "1/3", "2/3", 0.3264], ["K", "1c", "2/3", "1/3", 0.6634], ["U", "1a", 0, 0, 0.488], ["U", "1b", "1/3", "2/3", 0.8366], ["Zr", "1c", "2/3", "1/3", 0.1669], ["O", "3d", 0.1697, 0.8303, 0.6666], ["O", "3d", 0.4988, 0.5012, 0.9941], ["O", "3d", 0.8317, 0.1683, 0.3252]], "relaxed_in": "r²SCAN+U (U = 1 eV on uranium)", "starting_structure": "a calculated one from the Alexandria database"}, "values": {"magnetic_order": "ferromagnetic", "kind_of_order_is_decided_in_this_method": false, "net_moment_μB_per_formula_unit": 1.0, "magnetisation_T": 0.051, "site_moments_μB": {"U1": 0.89}, "with_spin_orbit": {"sizes_of_spin_moments_μB": {"U": {"from": 0.02, "to": 0.83}}, "net_spin_moment_μB_per_formula_unit": 0.94}, "without_it_on_the_same_k_points": {"sizes_of_spin_moments_μB": {"U": {"from": 0.02, "to": 0.89}}, "net_spin_moment_μB_per_formula_unit": 1.0}}, "ground_state": {"method": "r²SCAN+U", "program": "dft", "energy_above_hull_meV_per_atom": 5}, "notes_on_the_results": {"notes": ["The lowest orders that were compared lie within 1 meV per magnetic atom of each other, so in this method the crystal would order only below about 10 K, if at all, unless other pairs of spins couple more strongly.", "The crystal's relaxation began in space group P-3m1 with 15 atoms in the primitive cell, and didn't keep that symmetry.", "The magnetic order is undecided, since the lowest states are too close to rank with confidence. One of them has opposed spins and no net moment, and the values are for another.", "This is the lowest state found from five collinear starts. With the full k-points, and relaxed only where that promised a gain, the best other state, in which the share of U1–U1 pairs that are opposed is 2/3 at 5.98 Å and none at 7.34 Å, lies within 0.1 meV per magnetic atom of it. The atoms that count as magnetic here are half of the U.", "The electrons with a U may settle in several states, and this is the lowest that a search found in this cell. The orbitals with a U have less symmetry than the starting structure, and the atoms were free to follow. A run that starts from free atoms' orbitals, with high parallel spins, ends instead in a metal. That lies 9 meV per atom above the lowest state that a search of the orbitals finds, with both on a starting guess that a learned potential had relaxed and DFT hadn't."]}}